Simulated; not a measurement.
{"formula": "FeCO3", "space_group": "R-3c", "property": "relaxed structure and ground state", "method": {"name": "PBEsol", "program": "VASP 6.6.1", "in_general": "The crystal is relaxed with density functional theory in VASP, a plane-wave PAW code, using PBEsol, a GGA functional, with spin. DFT starts from a learned potential's guess (PET-MAD or PET-OMat) where that lies near the starting structure, and from the starting structure too where the guess goes far. A few collinear magnetic orders are tried wherever a moment survives, and the relaxation keeps the starting symmetry unless such an order lowers it. All this is at 0 K, for perfectly ordered crystals, without zero-point energy, spin–orbit coupling, a Hubbard U or long-range dispersion forces. VASP gives the energies, forces and stresses, and our own optimiser moves the atoms and the cell, with the stress corrected for the finite cutoff."}, "structure": {"cell": {"a": 4.658, "c": 15.009}, "sites": [["Fe", "6b", 0, 0, 0], ["C", "6a", 0, 0, 0.25], ["O", "18e", 0.2775, 0, 0.25]], "relaxed_in": "PBEsol", "starting_structure": "a measured one from the Crystallography Open Database", "before_relaxation": {"space_group": "R-3c", "cell": {"a": 4.687, "c": 15.383}, "sites": [["Fe", "6b", 0, 0, 0], ["C", "6a", 0, 0, 0.25], ["O", "18e", 0.2743, 0, 0.25]]}}, "values": {"volume_Å3_per_atom": 9.4, "density_g_per_cm3": 4.09, "formation_energy_eV_per_atom": -1.206, "band_gap_eV": 0.14, "least_direct_gap_eV": 0.17, "magnetic_order": "antiferromagnetic", "net_spin_moment_μB_per_formula_unit": 0.0, "largest_atomic_spin_moment_μB": 3.32}, "measured": ["Measured at an unlisted temperature: a = 4.687 Å and c = 15.383 Å (Elliot, Acta Crystallographica B, 2010; COD 2104746). The relaxed volume is 3.6% smaller. In the measured cell, the relaxed fractional coordinates put every atom within 0.02 Å of its measured place."], "notes_on_the_results": {"notes": ["Relaxed FeCO₃: space group R-3c, 10 atoms in the primitive cell, 9.40 Å³ per atom, 4.09 g/cm³", "Neighbours: Fe has 6 O at 2.11 Å [FeO₆ octahedron]. C has 3 O at 1.29 Å. O has 1 C at 1.29 Å and 2 Fe at 2.11 Å. The shortest Fe–Fe distance is 3.67 Å.", "Formation energy: −1.206 eV per atom, from hcp Fe (space group P6_3/mmc, antiferromagnetic in PBEsol, unlike the real metal; PBEsol puts this form 36 meV per atom lower than bcc Fe), graphite (space group P6_3/mmc) and O₂ molecules.", "Magnetism: antiferromagnetic, with no net moment. Spins are opposed in 1/3 of the Fe–Fe pairs at 3.67 Å and in 2/3 at 4.66 Å. The spins form alternating (012) layers, 3.6 Å apart. The moments within atomic spheres, whose radii are about 0.4 of each atom's shortest bond and so grow with it, are Fe ±3.32; O ±0.04 and 0.00 μB.", "This is the lowest state found from 11 collinear starts. On the structure relaxed from parallel spins, rougher runs with fewer k-points give the states these energies in meV per Fe, by the share of Fe–Fe pairs that are opposed: this order (1/3 at 3.67 Å and 2/3 at 4.68 Å), −11.8; parallel, 0; half at 3.67 Å and 2/3 at 4.68 Å, +4.0; 2/3 at 3.67 Å and 2/3 at 4.68 Å, +6.0; all at 3.67 Å and none at 4.68 Å, +24. With each relaxed and with the full k-points, this state lies 12.9 meV per Fe below parallel spins. The list leaves out further states, from +10.5 up.", "This order strains the crystal by up to 0.7%, which is averaged out in the structure above. Before that averaging, Fe has 6 O (4 at 2.10 and 2 at 2.12 Å).", "Band gap (PBEsol): 0.14 eV, indirect. The least direct gap is 0.17 eV. That is in the zone of the magnetic cell, which is twice as large as the crystal's primitive cell and folds its bands."]}, "run_times": {"this_calculation": ["VASP, PBEsol single point, 12 runs (10 atoms): from 19 s (196 k-points, light settings) to 2.3 min (108 k-points, spin-polarised, light settings) on 16 vCPUs, summing to 13 min.", "VASP, PBEsol single point, 7 runs (20 atoms, spin-polarised): from 49 s (98 k-points, light settings) to 16 min (350 k-points) on 32 vCPUs (AMD EPYC), summing to 50 min.", "The learned potential PET-OMat, finite-difference Hessian to precondition DFT's relaxation, 6 runs: from 8 s (10 atoms) to 15 s (20 atoms) on 4 vCPUs, summing to 70 s.", "VASP, PBEsol relaxation, 4 runs (10 atoms, spin-polarised): from 3.0 min (200 k-points, 4 steps) to 27 min (192 k-points, 6 steps) on 16 vCPUs, summing to 60 min.", "VASP, PBEsol relaxation, 2 runs (20 atoms, spin-polarised): 25 min (120 k-points, 4 steps) and 57 min (60 k-points, 17 steps) on 32 vCPUs.", "VASP, PBEsol single point with band energies (20 atoms, 350 k-points, bands at 312 k-points, spin-polarised): 20 min on 32 vCPUs (Intel Xeon).", "Together these used 101 vCPU-hours."]}}